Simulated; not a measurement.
{"formula": "Ca2RuIrO6", "space_group": "C2/m", "property": "pair of antisites", "of": {"defect": "Ir and Ru on each other's sites", "charge": 0}, "method": {"name": "r²SCAN supercell, relaxed in a fixed cell", "program": "dft", "known_error": "It wasn't checked against measurement; in our tests larger cells changed it by up to 0.52 eV, and may change it by more where the two atoms aren't neighbours or leave their sites."}, "notes": ["Two nearby atoms of unlike elements, from among Ca, Ir and Ru, were exchanged in an antiferromagnetic supercell of 120 atoms that repeats every 11.8 Å, and all atoms were relaxed in the fixed cell.", "Only the neutral defect was calculated, though in a crystal with a gap a charged one may cost less.", "The values leave out spin–orbit coupling.", "The remaining notes are on the crystal's structure and ground state.", "The magnetic orders were compared without spin–orbit coupling, which is strong on Ru and Ir, and can change which is lowest.", "r²SCAN can choose the wrong magnetic order, or give one to a crystal that really has none."], "caution": "Some of these results are doubtful; see the notes after them.", "structure": {"cell": {"a": 9.762, "b": 3.158, "c": 7.287, "beta": 90.13}, "sites": [["Ca", "4i", 0.249, 0, 0.7519], ["Ru", "2a", 0, 0, 0], ["Ir", "2c", 0, 0, 0.5], ["O", "4i", 0.0743, 0, 0.2486], ["O", "4i", 0.3736, 0, 0.4517], ["O", "4i", 0.3732, 0, 0.052]], "relaxed_in": "r²SCAN", "starting_structure": "a calculated one, made by putting other elements into a structure from the Materials Project or the Crystallography Open Database and relaxing it with the learned potential PET-OMat"}, "values": {"energy_to_exchange_two_nearby_atoms_eV": -0.06}, "ground_state": {"method": "r²SCAN", "program": "dft", "energy_above_hull_meV_per_atom": 6, "magnetic_order": "antiferromagnetic"}, "notes_on_the_results": {"notes": ["The cheapest pair is Ir–Ru (3.64 Å), whose exchange takes −0.06 eV. Since that is below zero, the crystal is lower with some atoms exchanged than in this order.", "The mean distance to the atoms that were nearest to each site goes from 2.01 to 2.01 Å with Ru on Ir's site (6 O) and from 2.01 to 2.02 Å with Ir on Ru's site (6 O).", "The exchanged atoms' moments: Ru +1.0 μB, against +1.0 on its own site; Ir −0.4 μB, against −0.4 on its own site. Each is counted in a sphere whose size follows the atom's shortest bond, so part of a change can come from that. The crystal's gap in r²SCAN is 0.16 eV, and the swap leaves no level deep in it, and no free electrons or holes.", "A learned potential (PET-OMat) gave DFT its first guess, and found no other low minimum by pushing the atoms around this pair, leaving aside any in which it goes back. Further pairs were relaxed only with that potential, which puts Ca–Ru (3.42 Å), Ca–Ru (3.43 Å), Ca–Ru (3.03 Å) and 3 more higher, though it can misrank them.", "The remaining notes are on the crystal's structure and ground state.", "In its magnetic order, a distortion strains the crystal by up to 0.5% and shifts atoms by up to 0.02 Å, which is averaged out in the structure that is given.", "Without a U, the gap in r²SCAN of a compound with moments on an open d shell can be several times too narrow."]}, "run_times": {"this_property": ["The learned potential PET-OMat, relaxations of a supercell with an antisite pair (120 atoms, 7 defect positions): 71 s on 16 vCPUs (AMD EPYC).", "r²SCAN relaxation in a fixed cell, 2 runs (120 atoms, 8 k-points, spin-polarised, 5 steps): 3.1 to 4.5 min each on 16 vCPUs (Intel Xeon).", "r²SCAN single point, 7 runs (spin-polarised): from 10 s (20 atoms, 48 k-points) to 12 min (120 atoms, 36 k-points) on 16 vCPUs, summing to 23 min.", "Together these used 8.5 vCPU-hours.", "Its runs, timed or not, include those on the perfect crystal."]}}